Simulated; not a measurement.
{"material": "amorphous Nb₂Si₂O₉ on InGaSb₂", "family": "amorphous insulators on silicon, germanium and other cubic channels", "design": {"channel": "InGaSb2", "host": "Si", "guest": "Nb", "share": 0.5, "nitrogen": 0}, "what": "one periodic stack of amorphous Nb₂Si₂O₉ and InGaSb₂(001), with two interfaces", "formula": "Ga24In24Nb26O129Sb40Si26", "method": "A stack is periodic, with two abrupt interfaces on InGaSb₂(001), and has no native oxide, interlayer, hydrogen or fixed charge. Both of the channel's faces end in Ga and In. The insulator has just enough extra anions to take the electrons of the faces' cut bonds. The channel is an unstrained, ordered cell of eight atoms, and not a random alloy. The insulator was melted and quenched between the faces by the learned potential PET-MAD, with every mass set to 25 u, under restraints that keep the channel whole, its back bonds free of anions, the anions apart and the film unpolarised. Then r²SCAN relaxed it for up to about eight steps at one k-point, with the channel's inner planes held, and lined up the two sides by the potentials at their atoms. The insulator's edges are medians over 6 cells of the glass alone, which PET-MAD quenched and r²SCAN relaxed. They are from PBE0 with 1/ε∞ of exact exchange, in one snapshot of PET-MAD's zero-point and 300 K vibrations. The channel's edges are HSE06's at r²SCAN's lattice, with the valence edge raised as spin–orbit coupling raises r²SCAN's. The code is our DFT code, but for the channel's lattice and spin–orbit shift and the glass's ε∞, which are VASP's.", "check_against_measurements": {"summary": "This method failed its check, against internal photoemission from one group on 12 channels and photoemission from seven groups on silicon. Between channels, a change in the insulator's conduction edge over the channel's valence edge was 0.68 eV off (root mean square), where 0.5 was allowed and predicting no change gives 0.70. A change of insulator was 0.69 eV off for electrons, against 0.64, and 0.87 for holes, against 0.92. Without silica, both were about twice as far off as predicting no change. Against internal photoemission, the conduction edges of insulators other than silica lay 0.5 eV too low on silicon, on average, and 0.5 eV too high on germanium. Barriers for holes were 0.7 eV too high on average, and Al₂O₃'s and HfO₂'s on silicon 0.9 to 2.3 eV too high. Nine of the alloy channels weren't compared, SiGe among them. The channel's gap, which the barrier for electrons subtracts, is unchecked, as are the density, the permittivity and the bonds.", "properties": {}}, "caveats": ["The potential feels no long-range field, and it sets where the ions near the interface end up, and so the interface's dipole. Melting eight pairs again in r²SCAN moved their mean barriers by up to 0.7 eV, and the standard errors leave that out.", "A stack has a gap if r²SCAN gives it over 0.3 eV at its one k-point. The others are averaged in, and the mean is unsound if they are the majority.", "By our own rule, a cell is partly crystallised if its cations' strongest Bragg peak is over half a perfect crystal's. Glassy ones have 0.15 to 0.4 of it, and some lie between.", "The hybrid's gaps of these glasses can miss those of real films by about 2 eV either way. Silica's is 9.9 eV against a measured 8.9 (Afanas'ev and Stesmans, 2000)."], "caution": "Some of these results are doubtful; see the notes after them.", "this_stack": {"electron_barrier_ev": 2.319, "hole_barrier_ev": 4.259, "r2scan_gap_at_one_k_point_ev": 0.995}, "mean_of_all_stacks": {"electron_barrier_ev": 2.028, "hole_barrier_ev": 4.547, "percent_with_a_gap": 90.0}, "partly_crystallised": false, "strongest_bragg_peak_of_the_cations": 0.195, "mean_atom_of_the_channel_faces": {"bonds_to_insulator_anions": 1.875, "bonds_to_insulator_cations": 0.188, "bonds_along_the_face": 0.0, "share_with_under_four_bonds": 0.188}, "largest_force_left_ev_angstrom": 0.419, "quench_ps": 13.8, "structure_from_learned_potential": {"lattice_angstrom": [[12.697, 0.0, 0.0], [0.0, 12.697, 0.0], [0.0, 0.0, 36.604]], "sites_fractional": [["Ga", 0.952, 0.9903, 0.4295], ["In", 0.2897, 0.306, 0.4395], ["Ga", 0.9735, 0.4774, 0.4395], ["In", 0.2537, 0.7517, 0.4309], ["Ga", 0.5148, 0.0084, 0.4201], ["In", 0.7891, 0.2676, 0.4397], ["Ga", 0.5045, 0.4899, 0.4195], ["In", 0.7681, 0.752, 0.4361], ["Sb", 0.1172, 0.3771, 0.3953], ["Sb", 0.3722, 0.136, 0.3916], ["Sb", 0.1091, 0.8798, 0.3934], ["Sb", 0.3859, 0.6309, 0.3863], ["Sb", 0.6324, 0.359, 0.3876], ["Sb", 0.8768, 0.1351, 0.3862], ["Sb", 0.6277, 0.863, 0.3875], ["Sb", 0.8876, 0.6189, 0.3918], ["Ga", 0.0083, 0.2541, 0.3475], ["In", 0.2476, 0.002, 0.3482], ["Ga", 0.9987, 0.7475, 0.3482], ["In", 0.2451, 0.4966, 0.3474], ["Ga", 0.4994, 0.2483, 0.3472], ["In", 0.7489, 0.9993, 0.3455], ["Ga", 0.5043, 0.7535, 0.3446], ["In", 0.7509, 0.501, 0.3472], ["Sb", 0.1164, 0.125, 0.3035], ["Sb", 0.3836, 0.375, 0.3035], ["Sb", 0.1164, 0.625, 0.3035], ["Sb", 0.3836, 0.875, 0.3035], ["Sb", 0.6164, 0.125, 0.3035], ["Sb", 0.8836, 0.375, 0.3035], ["Sb", 0.6164, 0.625, 0.3035], ["Sb", 0.8836, 0.875, 0.3035], ["Ga", 0.0, 0.0, 0.2602], ["In", 0.25, 0.25, 0.2602], ["Ga", 0.0, 0.5, 0.2602], ["In", 0.25, 0.75, 0.2602], ["Ga", 0.5, 0.0, 0.2602], ["In", 0.75, 0.25, 0.2602], ["Ga", 0.5, 0.5, 0.2602], ["In", 0.75, 0.75, 0.2602], ["Sb", 0.1164, 0.375, 0.2168], ["Sb", 0.3836, 0.125, 0.2168], ["Sb", 0.1164, 0.875, 0.2168], ["Sb", 0.3836, 0.625, 0.2168], ["Sb", 0.6164, 0.375, 0.2168], ["Sb", 0.8836, 0.125, 0.2168], ["Sb", 0.6164, 0.875, 0.2168], ["Sb", 0.8836, 0.625, 0.2168], ["Ga", 0.0, 0.25, 0.1734], ["In", 0.25, 0.0, 0.1734], ["Ga", 0.0, 0.75, 0.1734], ["In", 0.25, 0.5, 0.1734], ["Ga", 0.5, 0.25, 0.1734], ["In", 0.75, 0.0, 0.1734], ["Ga", 0.5, 0.75, 0.1734], ["In", 0.75, 0.5, 0.1734], ["Sb", 0.1164, 0.125, 0.1301], ["Sb", 0.3836, 0.375, 0.1301], ["Sb", 0.1164, 0.625, 0.1301], ["Sb", 0.3836, 0.875, 0.1301], ["Sb", 0.6164, 0.125, 0.1301], ["Sb", 0.8836, 0.375, 0.1301], ["Sb", 0.6164, 0.625, 0.1301], ["Sb", 0.8836, 0.875, 0.1301], ["Ga", 0.9917, 0.0067, 0.0905], ["In", 0.2423, 0.2634, 0.0845], ["Ga", 0.0014, 0.5005, 0.0856], ["In", 0.2575, 0.7451, 0.0874], ["Ga", 0.4942, 0.9996, 0.0882], ["In", 0.7464, 0.2565, 0.087], ["Ga", 0.5006, 0.5003, 0.085], ["In", 0.7454, 0.7549, 0.0853], ["Sb", 0.1101, 0.3849, 0.0382], ["Sb", 0.3805, 0.1281, 0.0469], ["Sb", 0.1194, 0.8879, 0.055], ["Sb", 0.3814, 0.621, 0.0421], ["Sb", 0.6228, 0.3806, 0.0412], ["Sb", 0.8733, 0.1193, 0.0464], ["Sb", 0.6065, 0.8791, 0.0452], ["Sb", 0.8848, 0.6296, 0.0439], ["Ga", 0.9812, 0.2364, 0.0011], ["In", 0.2157, 0.031, 0.008], ["Ga", 0.0245, 0.7552, 0.0115], ["In", 0.2106, 0.5507, 0.9958], ["Ga", 0.5351, 0.2129, 0.0061], ["In", 0.6811, 0.0635, 0.011], ["Ga", 0.4943, 0.7538, 0.9999], ["In", 0.7873, 0.4802, 0.9978], ["O", 0.3718, 0.8828, 0.5182], ["O", 0.1884, 0.9338, 0.8007], ["O", 0.1176, 0.1713, 0.8349], ["Nb", 0.9192, 0.2603, 0.7599], ["O", 0.6054, 0.2657, 0.6545], ["O", 0.639, 0.6535, 0.9042], ["Si", 0.5998, 0.1645, 0.4782], ["O", 0.3887, 0.7636, 0.7004], ["Si", 0.2819, 0.7918, 0.5222], ["Nb", 0.7186, 0.4757, 0.7744], ["Si", 0.3789, 0.0597, 0.6751], ["O", 0.8461, 0.6547, 0.9068], ["O", 0.4234, 0.1605, 0.5773], ["O", 0.7636, 0.7916, 0.5525], ["O", 0.6712, 0.9677, 0.6764], ["O", 0.7044, 0.7001, 0.626], ["O", 0.1775, 0.4666, 0.7223], ["O", 0.0078, 0.8438, 0.9718], ["O", 0.5304, 0.9553, 0.5598], ["O", 0.9618, 0.2282, 0.6492], ["O", 0.7323, 0.2614, 0.8456], ["Nb", 0.6869, 0.8337, 0.6596], ["Nb", 0.0989, 0.3275, 0.8392], ["O", 0.8784, 0.3877, 0.456], ["O", 0.647, 0.4906, 0.6482], ["O", 0.5184, 0.2651, 0.4828], ["Si", 0.0421, 0.5494, 0.5202], ["O", 0.0389, 0.5476, 0.4764], ["O", 0.8317, 0.3979, 0.7606], ["O", 0.4113, 0.2813, 0.8961], ["O", 0.725, 0.1242, 0.8984], ["Si", 0.8938, 0.4323, 0.5749], ["O", 0.3217, 0.5247, 0.7904], ["O", 0.8267, 0.315, 0.9052], ["Si", 0.3792, 0.4977, 0.933], ["Nb", 0.4593, 0.9698, 0.8689], ["O", 0.9603, 0.4979, 0.9317], ["Si", 0.3596, 0.3659, 0.8682], ["Si", 0.9588, 0.5981, 0.9052], ["Nb", 0.8557, 0.8715, 0.5799], ["O", 0.0162, 0.9899, 0.8395], ["Nb", 0.2732, 0.4124, 0.5366], ["O", 0.9096, 0.1554, 0.8706], ["Nb", 0.0914, 0.0685, 0.8013], ["O", 0.4083, 0.3347, 0.7514], ["O", 0.3828, 0.9542, 0.9134], ["Nb", 0.3808, 0.6359, 0.5924], ["O", 0.8813, 0.9879, 0.9114], ["O", 0.4002, 0.1535, 0.7857], ["O", 0.2798, 0.1954, 0.9449], ["O", 0.3562, 0.8534, 0.8516], ["O", 0.5023, 0.0884, 0.6796], ["O", 0.6721, 0.6137, 0.5515], ["O", 0.1193, 0.4794, 0.8237], ["O", 0.1324, 0.6902, 0.9874], ["O", 0.6118, 0.068, 0.6104], ["O", 0.3559, 0.7393, 0.631], ["O", 0.9463, 0.489, 0.54], ["O", 0.2406, 0.3322, 0.8587], ["O", 0.2268, 0.2731, 0.7093], ["Si", 0.4847, 0.0997, 0.8119], ["O", 0.7917, 0.3432, 0.6527], ["Si", 0.0473, 0.7932, 0.5419], ["O", 0.9081, 0.3741, 0.985], ["Si", 0.1517, 0.1971, 0.9454], ["O", 0.5759, 0.736, 0.7457], ["O", 0.7629, 0.7451, 0.7747], ["O", 0.1686, 0.8327, 0.5385], ["O", 0.9876, 0.3161, 0.8031], ["O", 0.9604, 0.8532, 0.5166], ["O", 0.306, 0.5186, 0.5887], ["O", 0.8497, 0.9935, 0.554], ["O", 0.9372, 0.2059, 0.9536], ["O", 0.7069, 0.9444, 0.4962], ["O", 0.0494, 0.6841, 0.9151], ["Nb", 0.7288, 0.979, 0.9141], ["O", 0.5394, 0.8128, 0.6537], ["Si", 0.6906, 0.7136, 0.5252], ["O", 0.597, 0.114, 0.438], ["O", 0.4143, 0.8425, 0.9729], ["O", 0.6503, 0.3759, 0.5954], ["O", 0.4836, 0.2141, 0.9602], ["O", 0.5962, 0.6855, 0.9752], ["Si", 0.6938, 0.3252, 0.557], ["Nb", 0.4455, 0.437, 0.7842], ["Si", 0.4119, 0.8161, 0.6604], ["O", 0.431, 0.3754, 0.8308], ["O", 0.3388, 0.7507, 0.7792], ["O", 0.2951, 0.5754, 0.9502], ["Nb", 0.9529, 0.3419, 0.9321], ["O", 0.3358, 0.093, 0.7151], ["O", 0.7176, 0.2056, 0.4851], ["Si", 0.8502, 0.2385, 0.6691], ["O", 0.1628, 0.7224, 0.8361], ["O", 0.1057, 0.3162, 0.9431], ["Nb", 0.3027, 0.2033, 0.748], ["Nb", 0.2623, 0.8197, 0.8165], ["O", 0.4497, 0.1125, 0.8563], ["O", 0.9333, 0.7076, 0.8117], ["O", 0.4994, 0.5361, 0.9378], ["O", 0.0428, 0.6692, 0.5353], ["O", 0.3691, 0.935, 0.6641], ["Si", 0.0443, 0.3087, 0.6304], ["O", 0.9221, 0.0587, 0.4753], ["O", 0.2064, 0.3337, 0.7831], ["O", 0.8562, 0.2352, 0.7126], ["Si", 0.1306, 0.3566, 0.7047], ["Nb", 0.5445, 0.1029, 0.5636], ["Si", 0.3267, 0.8776, 0.944], ["O", 0.7027, 0.5163, 0.9535], ["O", 0.2616, 0.7317, 0.4844], ["O", 0.7502, 0.7313, 0.8477], ["O", 0.4107, 0.4132, 0.4485], ["O", 0.3595, 0.4785, 0.8893], ["O", 0.225, 0.9357, 0.9631], ["O", 0.365, 0.3849, 0.9551], ["O", 0.7348, 0.7641, 0.7018], ["Nb", 0.1914, 0.475, 0.7736], ["O", 0.4144, 0.4645, 0.5254], ["O", 0.3208, 0.1258, 0.6437], ["O", 0.7976, 0.8852, 0.6265], ["O", 0.1514, 0.4962, 0.5348], ["Si", 0.692, 0.2352, 0.8047], ["O", 0.2588, 0.7843, 0.9247], ["Nb", 0.6774, 0.5761, 0.6038], ["O", 0.5765, 0.5167, 0.4643], ["O", 0.5651, 0.5219, 0.7848], ["O", 0.221, 0.065, 0.573], ["O", 0.3374, 0.7096, 0.5508], ["Si", 0.7979, 0.2143, 0.8796], ["O", 0.5782, 0.7752, 0.5172], ["O", 0.5929, 0.9531, 0.8855], ["Nb", 0.4338, 0.6964, 0.7424], ["O", 0.4868, 0.9236, 0.4599], ["O", 0.6007, 0.1468, 0.8051], ["Nb", 0.5185, 0.4134, 0.4936], ["Si", 0.8069, 0.6894, 0.8116], ["O", 0.0345, 0.32, 0.7307], ["O", 0.5473, 0.0791, 0.5081], ["O", 0.8679, 0.8807, 0.4486], ["O", 0.6426, 0.3442, 0.7876], ["O", 0.635, 0.3938, 0.5257], ["O", 0.2776, 0.3039, 0.5682], ["Nb", 0.1098, 0.8047, 0.9366], ["O", 0.6976, 0.9898, 0.9611], ["O", 0.1972, 0.1236, 0.7684], ["O", 0.9853, 0.3847, 0.6011], ["Nb", 0.6321, 0.1137, 0.6562], ["O", 0.2547, 0.3373, 0.4946], ["O", 0.8166, 0.5164, 0.5962], ["O", 0.7824, 0.5623, 0.8094], ["Nb", 0.263, 0.1711, 0.5974], ["O", 0.9827, 0.5667, 0.863], ["O", 0.0963, 0.3791, 0.663], ["O", 0.023, 0.3444, 0.8796], ["O", 0.0945, 0.6016, 0.7739], ["O", 0.1187, 0.1534, 0.9868], ["Nb", 0.5184, 0.9089, 0.5092], ["O", 0.5191, 0.5973, 0.5981], ["O", 0.0757, 0.9074, 0.9033], ["O", 0.6528, 0.2052, 0.5563], ["Nb", 0.0554, 0.6269, 0.8225], ["Si", 0.6718, 0.3677, 0.6399], ["O", 0.9855, 0.1167, 0.7717], ["O", 0.7786, 0.1377, 0.658], ["Si", 0.3862, 0.2668, 0.9393], ["O", 0.9955, 0.8184, 0.5829], ["O", 0.7444, 0.8312, 0.9091], ["O", 0.8199, 0.3374, 0.5588], ["O", 0.1337, 0.2346, 0.6131], ["Nb", 0.9996, 0.0413, 0.8877], ["O", 0.7936, 0.1996, 0.7818], ["O", 0.4827, 0.9712, 0.8138], ["Si", 0.7437, 0.7154, 0.892], ["O", 0.7528, 0.6986, 0.488], ["O", 0.4273, 0.5617, 0.7336], ["Si", 0.6099, 0.597, 0.9436], ["Nb", 0.849, 0.9513, 0.4985], ["O", 0.1054, 0.121, 0.9131], ["Si", 0.699, 0.7042, 0.7392], ["O", 0.7142, 0.578, 0.7353]]}, "structure_after_r2scan": {"lattice_angstrom": [[12.697, 0.0, 0.0], [0.0, 12.697, 0.0], [0.0, 0.0, 36.604]], "sites_fractional": [["Ga", 0.9521, 0.9854, 0.4276], ["In", 0.2953, 0.301, 0.4382], ["Ga", 0.9776, 0.4769, 0.4383], ["In", 0.2571, 0.7532, 0.4311], ["Ga", 0.5189, 0.003, 0.4199], ["In", 0.789, 0.2715, 0.438], ["Ga", 0.5043, 0.4915, 0.4176], ["In", 0.7664, 0.746, 0.4348], ["Sb", 0.1205, 0.3742, 0.3956], ["Sb", 0.376, 0.1314, 0.3922], ["Sb", 0.1091, 0.876, 0.3939], ["Sb", 0.3864, 0.6332, 0.3858], ["Sb", 0.6315, 0.3581, 0.3871], ["Sb", 0.8798, 0.1358, 0.3865], ["Sb", 0.6292, 0.86, 0.3863], ["Sb", 0.8896, 0.6169, 0.3911], ["Ga", 0.0099, 0.2546, 0.3469], ["In", 0.2462, 0.0012, 0.3487], ["Ga", 0.9981, 0.7466, 0.3475], ["In", 0.245, 0.4966, 0.3476], ["Ga", 0.4988, 0.2467, 0.3467], ["In", 0.7508, 0.0007, 0.3456], ["Ga", 0.504, 0.7533, 0.3434], ["In", 0.751, 0.5005, 0.3469], ["Sb", 0.1164, 0.125, 0.3035], ["Sb", 0.3836, 0.375, 0.3035], ["Sb", 0.1164, 0.625, 0.3035], ["Sb", 0.3836, 0.875, 0.3035], ["Sb", 0.6164, 0.125, 0.3035], ["Sb", 0.8836, 0.375, 0.3035], ["Sb", 0.6164, 0.625, 0.3035], ["Sb", 0.8836, 0.875, 0.3035], ["Ga", 0.0, 0.0, 0.2602], ["In", 0.25, 0.25, 0.2602], ["Ga", 0.0, 0.5, 0.2602], ["In", 0.25, 0.75, 0.2602], ["Ga", 0.5, 0.0, 0.2602], ["In", 0.75, 0.25, 0.2602], ["Ga", 0.5, 0.5, 0.2602], ["In", 0.75, 0.75, 0.2602], ["Sb", 0.1164, 0.375, 0.2168], ["Sb", 0.3836, 0.125, 0.2168], ["Sb", 0.1164, 0.875, 0.2168], ["Sb", 0.3836, 0.625, 0.2168], ["Sb", 0.6164, 0.375, 0.2168], ["Sb", 0.8836, 0.125, 0.2168], ["Sb", 0.6164, 0.875, 0.2168], ["Sb", 0.8836, 0.625, 0.2168], ["Ga", 0.0, 0.25, 0.1734], ["In", 0.25, 0.0, 0.1734], ["Ga", 0.0, 0.75, 0.1734], ["In", 0.25, 0.5, 0.1734], ["Ga", 0.5, 0.25, 0.1734], ["In", 0.75, 0.0, 0.1734], ["Ga", 0.5, 0.75, 0.1734], ["In", 0.75, 0.5, 0.1734], ["Sb", 0.1164, 0.125, 0.1301], ["Sb", 0.3836, 0.375, 0.1301], ["Sb", 0.1164, 0.625, 0.1301], ["Sb", 0.3836, 0.875, 0.1301], ["Sb", 0.6164, 0.125, 0.1301], ["Sb", 0.8836, 0.375, 0.1301], ["Sb", 0.6164, 0.625, 0.1301], ["Sb", 0.8836, 0.875, 0.1301], ["Ga", 0.9953, 0.0032, 0.091], ["In", 0.2422, 0.2626, 0.085], ["Ga", 0.0001, 0.4994, 0.0849], ["In", 0.2596, 0.743, 0.0875], ["Ga", 0.4955, 0.0013, 0.0889], ["In", 0.7414, 0.2588, 0.0869], ["Ga", 0.501, 0.4977, 0.0847], ["In", 0.748, 0.7506, 0.0857], ["Sb", 0.1096, 0.3811, 0.0373], ["Sb", 0.3741, 0.1206, 0.0459], ["Sb", 0.1196, 0.8836, 0.0539], ["Sb", 0.378, 0.615, 0.0406], ["Sb", 0.6271, 0.3854, 0.0375], ["Sb", 0.8807, 0.1265, 0.0474], ["Sb", 0.5953, 0.8669, 0.0458], ["Sb", 0.8835, 0.6263, 0.0412], ["Ga", 0.9836, 0.2374, 0.999], ["In", 0.2129, 0.0217, 0.0053], ["Ga", 0.026, 0.7513, 0.0105], ["In", 0.2091, 0.5445, 0.9936], ["Ga", 0.5027, 0.2405, 0.0081], ["In", 0.7232, 0.0137, 0.0146], ["Ga", 0.4893, 0.7432, 0.9977], ["In", 0.7967, 0.4845, 0.9899], ["O", 0.3907, 0.8804, 0.5198], ["O", 0.1795, 0.9222, 0.7972], ["O", 0.1142, 0.1629, 0.8328], ["Nb", 0.9167, 0.2504, 0.7584], ["O", 0.6028, 0.2664, 0.6556], ["O", 0.6304, 0.6475, 0.9032], ["Si", 0.6029, 0.164, 0.4753], ["O", 0.3901, 0.7955, 0.699], ["Si", 0.2974, 0.793, 0.5221], ["Nb", 0.7072, 0.4625, 0.7688], ["Si", 0.3713, 0.0453, 0.6654], ["O", 0.8375, 0.6489, 0.9063], ["O", 0.4198, 0.1516, 0.5695], ["O", 0.7786, 0.7807, 0.5514], ["O", 0.6565, 0.9618, 0.6741], ["O", 0.7121, 0.6961, 0.625], ["O", 0.1783, 0.444, 0.7219], ["O", 0.0025, 0.8352, 0.9699], ["O", 0.5575, 0.9537, 0.5582], ["O", 0.9571, 0.215, 0.6461], ["O", 0.7326, 0.2503, 0.842], ["Nb", 0.6861, 0.8289, 0.6582], ["Nb", 0.0994, 0.3209, 0.8368], ["O", 0.8796, 0.3898, 0.4544], ["O", 0.6503, 0.4864, 0.6477], ["O", 0.5201, 0.2637, 0.4788], ["Si", 0.0468, 0.5518, 0.5193], ["O", 0.0379, 0.5494, 0.4757], ["O", 0.8237, 0.3855, 0.7585], ["O", 0.4091, 0.2485, 0.8953], ["O", 0.7219, 0.1175, 0.8953], ["Si", 0.8991, 0.4301, 0.5747], ["O", 0.3425, 0.4848, 0.7842], ["O", 0.8251, 0.3061, 0.902], ["Si", 0.376, 0.4787, 0.9308], ["Nb", 0.4524, 0.9567, 0.8658], ["O", 0.9462, 0.4902, 0.931], ["Si", 0.3635, 0.3368, 0.8671], ["Si", 0.949, 0.5892, 0.9035], ["Nb", 0.8612, 0.867, 0.58], ["O", 0.013, 0.9814, 0.838], ["Nb", 0.2772, 0.412, 0.5343], ["O", 0.9083, 0.145, 0.8681], ["Nb", 0.0876, 0.058, 0.8007], ["O", 0.4073, 0.2866, 0.7501], ["O", 0.375, 0.9396, 0.91], ["Nb", 0.3871, 0.6267, 0.5914], ["O", 0.8744, 0.9816, 0.9104], ["O", 0.4203, 0.0879, 0.7698], ["O", 0.2766, 0.1827, 0.9453], ["O", 0.3473, 0.8449, 0.8471], ["O", 0.4845, 0.0925, 0.6787], ["O", 0.6853, 0.6031, 0.5507], ["O", 0.1235, 0.4748, 0.8244], ["O", 0.1319, 0.6854, 0.9846], ["O", 0.5969, 0.0781, 0.6111], ["O", 0.3569, 0.7207, 0.6318], ["O", 0.955, 0.4907, 0.5413], ["O", 0.2418, 0.3162, 0.8572], ["O", 0.2311, 0.2485, 0.7089], ["Si", 0.4919, 0.0627, 0.8047], ["O", 0.7924, 0.3356, 0.6512], ["Si", 0.0587, 0.7969, 0.5391], ["O", 0.9053, 0.3651, 0.9824], ["Si", 0.148, 0.1868, 0.9442], ["O", 0.5612, 0.7093, 0.742], ["O", 0.743, 0.7354, 0.7744], ["O", 0.1813, 0.8333, 0.5366], ["O", 0.9819, 0.3079, 0.8017], ["O", 0.9771, 0.8569, 0.5118], ["O", 0.3118, 0.5105, 0.5864], ["O", 0.8517, 0.9842, 0.5524], ["O", 0.9352, 0.1997, 0.9518], ["O", 0.7083, 0.9331, 0.4962], ["O", 0.0408, 0.6733, 0.9135], ["Nb", 0.7208, 0.9764, 0.9134], ["O", 0.5427, 0.7963, 0.6494], ["Si", 0.7023, 0.7035, 0.5246], ["O", 0.6027, 0.1105, 0.4356], ["O", 0.4093, 0.83, 0.97], ["O", 0.6538, 0.372, 0.5945], ["O", 0.4816, 0.1922, 0.9622], ["O", 0.5978, 0.6798, 0.9745], ["Si", 0.6969, 0.3235, 0.5556], ["Nb", 0.4567, 0.3844, 0.7821], ["Si", 0.416, 0.8101, 0.6557], ["O", 0.4385, 0.3373, 0.8306], ["O", 0.317, 0.7362, 0.7766], ["O", 0.2726, 0.5387, 0.9433], ["Nb", 0.9512, 0.3324, 0.929], ["O", 0.3066, 0.0457, 0.704], ["O", 0.7198, 0.2062, 0.4831], ["Si", 0.8469, 0.2283, 0.6669], ["O", 0.1431, 0.7165, 0.8355], ["O", 0.1042, 0.3066, 0.9415], ["Nb", 0.3105, 0.1541, 0.7395], ["Nb", 0.2475, 0.807, 0.8146], ["O", 0.4283, 0.0892, 0.8443], ["O", 0.9175, 0.6783, 0.8061], ["O", 0.4829, 0.543, 0.939], ["O", 0.0504, 0.6723, 0.5335], ["O", 0.3819, 0.9295, 0.6468], ["Si", 0.0441, 0.2933, 0.6283], ["O", 0.9192, 0.0536, 0.4741], ["O", 0.1889, 0.3283, 0.7848], ["O", 0.8555, 0.2262, 0.7104], ["Si", 0.1353, 0.333, 0.7044], ["Nb", 0.5478, 0.1012, 0.56], ["Si", 0.3204, 0.864, 0.9415], ["O", 0.6868, 0.5015, 0.9509], ["O", 0.2808, 0.7334, 0.4839], ["O", 0.7445, 0.7207, 0.8468], ["O", 0.4125, 0.4124, 0.4464], ["O", 0.3749, 0.45, 0.8872], ["O", 0.2207, 0.9244, 0.9607], ["O", 0.3805, 0.366, 0.9537], ["O", 0.7258, 0.7614, 0.7018], ["Nb", 0.1979, 0.4643, 0.7726], ["O", 0.4179, 0.4627, 0.5229], ["O", 0.3155, 0.1189, 0.6359], ["O", 0.7982, 0.8828, 0.6261], ["O", 0.1582, 0.4986, 0.5319], ["Si", 0.6887, 0.2189, 0.8022], ["O", 0.2523, 0.7701, 0.9225], ["Nb", 0.6838, 0.5716, 0.6035], ["O", 0.5792, 0.5162, 0.4623], ["O", 0.5505, 0.4879, 0.7654], ["O", 0.2161, 0.0653, 0.5618], ["O", 0.345, 0.7068, 0.5513], ["Si", 0.7976, 0.2052, 0.8765], ["O", 0.5895, 0.7641, 0.5174], ["O", 0.5833, 0.9568, 0.8866], ["Nb", 0.4126, 0.6985, 0.7367], ["O", 0.5006, 0.9137, 0.4594], ["O", 0.6007, 0.1277, 0.8035], ["Nb", 0.522, 0.412, 0.4909], ["Si", 0.79, 0.6734, 0.8096], ["O", 0.0362, 0.2974, 0.7292], ["O", 0.552, 0.0782, 0.5051], ["O", 0.8655, 0.877, 0.4464], ["O", 0.63, 0.3258, 0.7859], ["O", 0.6349, 0.3892, 0.5244], ["O", 0.2775, 0.304, 0.5667], ["Nb", 0.1036, 0.7924, 0.9352], ["O", 0.6897, 0.999, 0.9605], ["O", 0.2062, 0.1112, 0.7687], ["O", 0.9877, 0.3776, 0.6011], ["Nb", 0.6212, 0.1129, 0.6572], ["O", 0.2599, 0.3347, 0.4928], ["O", 0.8234, 0.5115, 0.5974], ["O", 0.7507, 0.5492, 0.8071], ["Nb", 0.2583, 0.1646, 0.5895], ["O", 0.9718, 0.5548, 0.8615], ["O", 0.103, 0.3529, 0.6622], ["O", 0.0231, 0.3371, 0.8778], ["O", 0.0981, 0.5882, 0.7729], ["O", 0.1136, 0.143, 0.9851], ["Nb", 0.5395, 0.9021, 0.508], ["O", 0.527, 0.5911, 0.5959], ["O", 0.0689, 0.897, 0.9016], ["O", 0.6584, 0.2023, 0.5552], ["Nb", 0.0464, 0.6124, 0.8205], ["Si", 0.6725, 0.3634, 0.6392], ["O", 0.9861, 0.1083, 0.77], ["O", 0.7698, 0.1306, 0.6568], ["Si", 0.3875, 0.2449, 0.9388], ["O", 0.0038, 0.8228, 0.5797], ["O", 0.734, 0.8271, 0.9078], ["O", 0.8229, 0.3393, 0.5567], ["O", 0.1266, 0.2191, 0.6075], ["Nb", 0.9958, 0.0298, 0.8871], ["O", 0.7884, 0.1858, 0.778], ["O", 0.5082, 0.9387, 0.8142], ["Si", 0.7355, 0.7099, 0.8912], ["O", 0.7633, 0.691, 0.4869], ["O", 0.3772, 0.5817, 0.7176], ["Si", 0.6007, 0.591, 0.9426], ["Nb", 0.854, 0.9429, 0.4965], ["O", 0.1026, 0.1112, 0.9115], ["Si", 0.687, 0.6939, 0.7374], ["O", 0.7185, 0.5703, 0.7325]]}, "definitions": "The barrier for holes is the channel's valence edge less the insulator's, and that for electrons is the insulator's conduction edge less the channel's. By our own rule, the glass's valence edge passes over one filled level for every 20 anions, which in oxides usually puts it 0.2 to 0.7 eV under the highest, and with nitrogen can put it further. Its conduction edge passes over up to as many empty levels that are spread over fewer than ten atoms.", "notes_on_the_results": {"caveats": ["The channel has next to no gap in this calculation, and any that the real one has would lower the barrier for electrons."]}, "run_times": ["r²SCAN and HSE06 on the channel's crystal in our DFT code (8 atoms): 296 s on 16 vCPUs (Intel Xeon).", "melt, quench and vibrations of the glass with PET-MAD, 6 runs (104 atoms): 958 to 1,610 s each on 4 vCPUs (AMD EPYC, Intel Xeon).", "r²SCAN relaxation of the glass in our DFT code, 6 runs (104 atoms): 196 to 941 s each on 16 vCPUs (AMD EPYC, Intel Xeon).", "levels of the glass in our DFT code, once with HSE06 and twice with dielectric-dependent PBE0, 6 runs (104 atoms): 243 to 630 s each on 16 vCPUs (AMD EPYC, Intel Xeon).", "melt and quench of the insulator on the channel with PET-MAD, 10 runs (269 atoms): 855 to 1,498 s each on 16 vCPUs (AMD EPYC, Intel Xeon).", "r²SCAN relaxation of the stack in our DFT code, 10 runs (269 atoms): 431 to 799 s each on 16 vCPUs (AMD EPYC, Intel Xeon)."]}